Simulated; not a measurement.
{"formula": "KPb2Cl5", "space_group": "Pbam", "property": "the elastic constants, and the bulk, shear and Young's moduli, in a hybrid", "method": {"name": "small strains in a hybrid, starting from the crystal as relaxed in B3LYP", "program": "dft", "run_in": "B3LYP", "in_general": "The crystal is strained slightly along each independent direction, in the hybrid that relaxed it and its own magnetic order. Each cell's atoms are relaxed on a coarse k-mesh, and r²SCAN's change of stress on a fine one corrects for that, except in a magnetic or correlated insulator, or where a strain nearly closes r²SCAN's gap. The moduli are Hill's means at 0 K. The DFT code relaxes the crystal and each strained cell's atoms, and gives the stresses. Our own scripts combine them and fit the constants."}, "structure": {"cell": {"a": 9.446, "b": 12.648, "c": 8.934}, "sites": [["K", "4g", 0.0937, 0.3291, 0], ["Pb", "4e", 0, 0, 0.2362], ["Pb", "4h", 0.0588, 0.6673, 0.5], ["Cl", "4f", 0, 0.5, 0.2854], ["Cl", "4g", 0.1811, 0.063, 0], ["Cl", "4h", 0.1602, 0.1097, 0.5], ["Cl", "8i", 0.1358, 0.7936, 0.2324]], "relaxed_in": "B3LYP", "starting_structure": "a measured one from the Crystallography Open Database"}, "values": {"bulk_modulus_in_GPa": null, "shear_modulus_in_GPa": null, "Young's_modulus_in_GPa": null}, "notes_on_the_results": {"notes": ["There are no elastic constants in B3LYP. The strained cells are first relaxed in r²SCAN, from the hybrid's structure. There a strain of about 1% moves atoms by up to 0.21 Å, too far for the stresses to be taken as linear in it. So in that functional, and at that lattice, the crystal is very soft along that motion, or unstable."]}, "run_times": {"this_calculation": ["r²SCAN relaxation in a fixed cell for the elastic constants, 9 runs (32 atoms, 24 k-points): from 93 s (6 steps) to 11 min (19 steps) on 16 vCPUs, summing to 33 min."]}}